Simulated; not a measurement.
{"formula": "Rb3Mg2US6", "space_group": "C2/m", "property": "magnetic ground state among collinear orders", "method": {"name": "r²SCAN+rVV10", "program": "dft", "known_error": "On compounds of Ce, Yb and the actinides in our tests, it told rightly whether a magnet has a net moment or is an antiferromagnet in 29 of 41, and gave moments to 30 of 43 that have no magnetic order. Its competing phases and elements may have used any of our builds. Put on one zero, their energies agreed within 0.13 meV per atom in nine of ten, but about one magnetic run in fifty ended in another state."}, "notes": ["The moments are spins alone, and a site's is that within a sphere whose radius is about 0.4 of its atom's shortest bond.", "A label such as S1 counts that element's sites, in the structure's order.", "The values with spin–orbit coupling rest on a further run, with no atom moved and the spins started along c. All the others leave it out. A small change in an actinide's spin doesn't show that the coupling matters little.", "A partly filled 5f shell has several states in r²SCAN, and a calculation can end in one that is up to 0.1 eV per atom above the lowest, with another gap and another ranking of the magnetic orders.", "The moments on uranium are the spins alone, without the orbital moment, which opposes the spin and is usually as large or larger. The real moments on uranium, and their order, may be quite different, or they may vanish.", "r²SCAN puts the filled 5f levels of uranium too high and the empty ones too low, so the real gap may be much wider than r²SCAN's.", "With spin–orbit coupling a gap in r²SCAN+rVV10 is usually too narrow, so it needn't be nearer the real one than the gap without."], "caution": "Some of these results are doubtful; see the notes after them.", "values": {"magnetic_order": "ferromagnetic", "kind_of_order_is_decided_in_this_method": false, "net_moment_μB_per_formula_unit": 1.0, "magnetisation_T": 0.039, "site_moments_μB": {"U": 1.21, "S1": -0.05, "S2": -0.05}, "with_spin_orbit": {"sizes_of_spin_moments_μB": {"U": 1.1}, "net_spin_moment_μB_per_formula_unit": 0.93}, "without_it_on_the_same_k_points": {"sizes_of_spin_moments_μB": {"U": 1.21}, "net_spin_moment_μB_per_formula_unit": 1.0}, "list_of_orders": [{"order": "spins opposed in 2/3 of the U–U pairs at 6.74 Å and none at 7.91 Å", "energy_meV_per_magnetic_atom": -0.3}, {"order": "spins opposed in none of the U–U pairs at 6.74 Å and all at 7.91 Å", "energy_meV_per_magnetic_atom": -0.1}, {"order": "spins opposed in 2/3 of the U–U pairs at 6.74 Å and all at 7.91 Å", "energy_meV_per_magnetic_atom": -0.1}, {"order": "parallel spins", "energy_meV_per_magnetic_atom": 0}]}, "structure": {"cell": {"a": 6.735, "b": 11.673, "c": 7.913, "beta": 106.41}, "sites": [["Rb", "2a", 0, 0, 0], ["Rb", "4g", 0, 0.3297, 0], ["Mg", "4h", 0, 0.1664, 0.5], ["U", "2d", 0, 0.5, 0.5], ["S", "4i", 0.2327, 0, 0.6882], ["S", "8j", 0.2276, 0.3349, 0.6864]], "relaxed_in": "r²SCAN+rVV10", "starting_structure": "a calculated one from the Alexandria database"}, "ground_state": {"method": "r²SCAN+rVV10", "program": "dft", "energy_above_hull_meV_per_atom": 7}, "notes_on_the_results": {"notes": ["By their coarse meshes of k-points, the list's energies can be several meV off.", "The lowest orders that were compared lie within 1 meV per magnetic atom of each other, so in this method the crystal would order only below about 10 K, if at all, unless other pairs of spins couple more strongly.", "The magnetic order is undecided, since the lowest states are too close to rank with confidence. One of them has opposed spins and no net moment, and the values are for another.", "No state is clearly lower than this one, of those found from seven collinear starts. The list's distances and energies, per U, are from rougher runs with fewer k-points, on the structure relaxed from parallel spins. With the full k-points, and relaxed only where that promised a gain, the best other state lies 0.1 meV per U lower. That is so slight that parallel spins are shown by convention. In the rougher runs, an opposed order at −0.1 meV per U has a gap in r²SCAN+rVV10 that is 0.08 eV wider than parallel spins'. The list leaves out the state without moments, which lies at +664."]}}